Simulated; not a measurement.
{"formula": "ZrRuZn2", "space_group": "Pmmn", "property": "plasma frequency and Fermi velocity", "method": {"name": "r²SCAN", "program": "The DFT code and BoltzTraP2 26.3.1", "known_error": "In our tests on 28 metals, its plasma frequencies missed the measured ones by 13% in the median and were mostly too high, most of all in the magnets Fe and FeSn, at 1.7 and 2.6 times the measured."}, "notes": ["BoltzTraP2 interpolated the bands from 4914 irreducible k-points. The sums over the Fermi surface are at 300 K, without spin–orbit coupling. The plasma frequency is Drude's, unscreened. All electrons are taken to have one mean free path λ, which isn't calculated. Correlations that make electrons heavier are left out."], "values": {"plasma_frequency_eV": 4.01, "rms_fermi_velocity_1e5_m_per_s": 4.17, "resistivity_times_mean_free_path_1e-16_ohm_m2": 13.9, "lowest_plasma_frequency_eV": 3.51, "highest_plasma_frequency_eV": 4.64, "resistivity_times_mean_free_path_along_best_axis_1e-16_ohm_m2": 10.7, "resistivity_times_mean_free_path_along_worst_axis_1e-16_ohm_m2": 16.7}, "structure": {"origin_choice": 2, "cell": {"a": 4.576, "b": 5.487, "c": 4.96}, "sites": [["Zr", "2a", 0.25, 0.25, 0.1325], ["Ru", "2b", 0.25, 0.75, 0.1755], ["Zn", "4e", 0.25, 0.505, 0.6466]], "relaxed_in": "r²SCAN", "starting_structure": "a calculated one from the Alexandria database"}, "ground_state": {"method": "r²SCAN", "program": "dft", "energy_above_hull_meV_per_atom": 121, "magnetic_order": "none"}, "notes_on_the_results": {"notes": ["The plasma frequency is 4.64 eV along b, 3.79 along c and 3.51 along a, with a root mean square of 4.01. On their own k-mesh, these sums have 0.55 states per eV and atom at the Fermi level.", "The resistivity times λ is 10.7 × 10⁻¹⁶ Ω m² along b, 16.2 along c and 16.7 along a, with a harmonic mean of 13.9."]}, "run_times": {"this_property": ["r²SCAN single point with band energies (8 atoms, 360 k-points, bands at 112 k-points): 30 s on 4 vCPUs (Intel Xeon).", "r²SCAN single point with band energies, 10 runs (8 atoms, 360 k-points): from 6 s (bands at 320 k-points) to 34 s (bands at 1,853 k-points) on 16 vCPUs, summing to 2.9 min.", "BoltzTraP2, band interpolation and Boltzmann transport, 4 runs (8 atoms): from 3 s (4 bands, 112 irreducible k-points) to 19 s (5 bands, 1,853 irreducible k-points) on 4 vCPUs (AMD EPYC), summing to 32 s.", "BoltzTraP2, band interpolation and Boltzmann transport (8 atoms, 5 bands, 4,914 irreducible k-points): 81 s on 32 vCPUs (AMD EPYC).", "Together these used 93 vCPU-minutes."]}}